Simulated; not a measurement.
{"formula": "SiS2", "space_group": "P-3m1", "property": "spin–orbit splittings at the band edges", "method": {"name": "r²SCAN with spin–orbit coupling", "program": "dft", "known_error": "In our tests on 11 semiconductors with no atom heavier than tellurium, r²SCAN's split-off energies were typically 5% under the measured ones (in Carrier and Wei, arXiv:cond-mat/0403409), while its gaps are usually too narrow, and its spin splittings have had only one test against measurement (Sakano et al., arXiv:1205.3005)."}, "notes": ["The bands, and so the gap, were made self-consistent with spin–orbit coupling, with no atom moved.", "The crystal has an inversion, which with time reversal keeps every level twofold, so no band's spins are split.", "Coordinates of k are in the reciprocal axes of the conventional cell.", "The remaining notes are on the crystal's structure and ground state.", "The gap in r²SCAN+rVV10 is typically 20 to 30% too narrow, by our tests."], "caution": "The crystal's structure or ground state is in some doubt; see the notes after the results.", "values": {"r²SCAN_gap_without_the_coupling_eV": 1.73, "r²SCAN_gap_with_the_coupling_eV": 1.72, "valence_top_at": "near k = (0.15, 0, 0.06)", "conduction_bottom_at": "near k = (0, 0.49, 0.19)", "valence_spin_splitting_meV": 0, "valence_spin_splitting_coefficient_α_eV_Å": 0, "conduction_spin_splitting_meV": 0, "conduction_spin_splitting_coefficient_α_eV_Å": 0}, "structure": {"cell": {"a": 3.281, "c": 5.894}, "sites": [["Si", "1a", 0, 0, 0], ["S", "2d", "1/3", "2/3", 0.2229]], "relaxed_in": "r²SCAN+rVV10", "starting_structure": "a calculated one from the Open Quantum Materials Database"}, "ground_state": {"method": "r²SCAN+rVV10", "program": "dft", "energy_above_hull_meV_per_atom": 98, "magnetic_order": "none"}, "notes_on_the_results": {"notes": ["Without the coupling, neither edge is a threefold level that lies clear of the other bands, so no split-off energy is given.", "The remaining notes are on the crystal's structure and ground state.", "The crystal lies 98 meV per atom above another structure of this formula, one from the Materials Project in space group P2_1/c."]}, "run_times": {"this_property": ["r²SCAN single point, 2 runs (3 atoms): 4 s (196 k-points) and 5 s (847 k-points) on 4 vCPUs (AMD EPYC).", "r²SCAN single point with band energies, 3 runs (3 atoms, 196 k-points): from 4 s (bands at 39 k-points) to 6 s (bands at 141 k-points) on 4 vCPUs (AMD EPYC), summing to 15 s.", "r²SCAN+SOC single point with band energies (3 atoms, 196 k-points, with a search for the band edges over many further k-points): 7 s on 4 vCPUs (AMD EPYC).", "Together these used 2.1 vCPU-minutes."]}}